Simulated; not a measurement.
{"film": "amorphous In–Ga–Zn oxide (In:Ga:Zn = 2:1:1)", "defect": "none", "method": "Plane-wave PAW DFT in VASP 6.6.1, with the potentials In_d, Ga_d_GW, Zn, O and H, at 450 eV, in a periodic amorphous cell of about 72 metal atoms, made self-consistent at the one k-point (¼, ¼, ¼). Each run begins with a rough one in PBEsol, which in a charged cell gives a BRMIX warning, as it starts from neutral atoms. Every run is a single point at a structure that r²SCAN relaxed in our DFT code, in a cell that a learned potential had quenched. r²SCAN and LAK are meta-GGAs, and HSE06 is a screened hybrid. A quadrupole coupling, as NMR sees it, is C_Q = eQV_zz/h, where V_zz is the largest principal value in size of the electric field gradient at the nucleus, with the atoms at rest and no spin. η is that tensor's asymmetry, from 0 to 1, and near 1 the sign of C_Q means little. Q is 2.85783 for ²H, −25.58 for ¹⁷O, 772 for ¹¹⁵In, 107 for ⁷¹Ga and 122 for ⁶⁷Zn, in mb (Pyykkö, Mol. Phys. 116, 1328, 2018), the last good to 8%. The cores are frozen, so their polarisation is left out. Semicore r²SCAN frees the s and p shells under the metals' d shells, with their _sv_GW potentials at 520 eV. In, Ga and Zn count as bonded to O within 2.65, 2.35 and 2.5 Å, and to H within 2.45, 2.2 and 2.25, and H to O within 1.3.", "film's_making": "The film is modelled by 8 cubic, periodic and stoichiometric cells of 171 atoms, with no surface and no hydrogen of their own. A learned potential cooled each from a melt, at 10 K/ps from 1,900 to 700 K, at no pressure. r²SCAN relaxed the cells to zero pressure, though a cube keeps a shear stress of about 1 GPa, and aged them: it put a vacancy (neutral, and +2) or a proton at each O, or a hydride beside each metal atom, relaxed, undid that and relaxed again, and kept any form that was over 0.04 eV lower with no O–O or metal–metal bond. A wider search can still find lower ones. A sputtered or ALD film isn't made so, and its structure may differ.", "known_errors": "Against PySCF's r²SCAN with all electrons in 11 small molecules, the gradients at In, Ga and Zn were on average 10 to 12% too small with the usual potentials, and 2 to 4% with semicore ones, which free the next s and p shells. With either they were about 4% too small at O, and 3% too large at H. In four cells of amorphous InGaZnO₄, semicore potentials raised In's by 10%, Ga's by 9% and Zn's by 4%. No value here is corrected for that. In five defects' cells with the usual potentials, a cutoff of 600 eV or four k-points moved an element's in r²SCAN by under 1% on average. No larger cell was tried, and no second code has repeated a film.", "lab_check": "Against seven measured couplings of Zn, Ga and O in crystalline oxides and hydroxides, r²SCAN's median miss was 20%, which misses our bar of 15%, LAK's 20% and HSE06's 18%. r²SCAN's were 20 to 26% too small at three Ga, 43% at the one Zn, and up to 17% too large at three O. With semicore potentials, which we tried afterwards, its median miss was 18%. We found none at In or H, or in a film.", "series": "Quadrupole couplings: perfect cells of amorphous In–Ga–Zn oxide (In:Ga:Zn = 2:1:1)", "cell": {"name": "cell 2", "atoms": "In36 Ga18 Zn18 O99", "side_Å": 13.01, "film's_density_g/cm³": 6.1}, "¹¹⁵In": {"columns": "the atom (and its neighbours), its shortest and longest bonds in Å, C_Q in MHz in r²SCAN, LAK, HSE06 and semicore r²SCAN, and η in r²SCAN", "rows": ["0 (5 O) 2.04 2.17 223 223 235 249 0.53", "1 (6 O) 2.14 2.24 116 113 122 132 0.76", "2 (6 O) 2.10 2.49 233 231 244 247 0.64", "3 (5 O) 2.06 2.25 -290 -286 -307 316 0.94", "4 (5 O) 2.11 2.24 -168 -167 -176 -188 0.78", "5 (6 O) 2.09 2.61 157 156 166 170 0.25", "6 (6 O) 2.13 2.39 143 142 150 152 0.20", "7 (5 O) 2.08 2.17 139 137 145 167 0.94", "8 (6 O) 2.08 2.41 -246 -244 -260 -264 0.74", "9 (5 O) 2.05 2.17 -171 -169 -181 189 1.00", "10 (7 O) 2.14 2.61 -121 -120 -126 -127 0.49", "11 (6 O) 2.08 2.26 187 186 196 192 0.31", "12 (5 O) 2.07 2.31 214 212 223 226 0.45", "13 (6 O) 2.14 2.28 125 122 130 144 0.88", "14 (6 O) 2.05 2.49 -112 -111 -119 -139 0.85", "15 (6 O) 2.07 2.33 200 199 208 211 0.63", "16 (6 O) 2.09 2.53 -225 -224 -237 -251 0.43", "17 (4 O) 2.06 2.24 308 305 329 337 0.89", "18 (6 O) 2.08 2.34 -168 -166 -175 -165 0.66", "19 (6 O) 2.05 2.51 419 415 439 441 0.02", "20 (5 O) 2.04 2.22 258 255 270 301 0.86", "21 (5 O) 2.06 2.19 -187 -184 -195 -185 0.73", "22 (5 O) 2.07 2.21 -203 -202 -214 -217 0.41", "23 (5 O) 2.06 2.36 245 243 257 263 0.52", "24 (6 O) 2.08 2.42 285 282 300 299 0.61", "25 (6 O) 2.10 2.34 -103 -100 -109 -99 0.44", "26 (6 O) 2.16 2.26 73 72 79 80 0.26", "27 (6 O) 2.08 2.60 104 103 109 107 0.57", "28 (5 O) 2.06 2.28 180 175 191 193 0.78", "29 (5 O) 2.02 2.52 -228 -226 -242 -242 0.41", "30 (5 O) 2.11 2.24 231 228 242 252 0.36", "31 (6 O) 2.05 2.56 274 272 288 290 0.64", "32 (5 O) 2.07 2.18 135 134 144 153 0.48", "33 (5 O) 2.05 2.38 148 147 160 155 0.24", "34 (6 O) 2.16 2.29 133 132 140 150 0.68", "35 (5 O) 2.02 2.17 -259 -258 -273 -276 0.85"], "mean_size_of_C_Q_MHz": {"all": {"r²SCAN": 195, "LAK": 193, "HSE06": 205, "semicore r²SCAN": 210}, "the 16 with 5 O": {"r²SCAN": 205, "LAK": 203, "HSE06": 216, "semicore r²SCAN": 223}, "the 18 with 6 O": {"r²SCAN": 183, "LAK": 182, "HSE06": 193, "semicore r²SCAN": 196}}}, "⁷¹Ga": {"columns": "the atom (and its neighbours), its shortest and longest bonds in Å, C_Q in MHz in r²SCAN, LAK, HSE06 and semicore r²SCAN, and η in r²SCAN", "rows": ["36 (4 O) 1.81 1.91 -22.7 -22.9 -23.6 -25.0 0.64", "37 (4 O) 1.83 1.88 11.0 11.1 11.4 12.0 0.69", "38 (5 O) 1.86 2.10 -14.8 -14.8 -15.3 -16.1 0.69", "39 (4 O) 1.83 1.87 -11.6 -11.5 -12.0 -12.4 0.43", "40 (4 O) 1.80 1.96 21.2 21.4 22.1 23.0 0.85", "41 (4 O) 1.82 1.92 19.7 19.8 20.3 21.4 0.93", "42 (5 O) 1.86 2.11 -15.4 -15.6 -16.0 -16.8 0.40", "43 (4 O) 1.80 1.97 -27.4 -27.7 -28.6 -30.2 0.63", "44 (5 O) 1.89 1.96 12.8 12.7 13.1 13.6 0.50", "45 (4 O) 1.85 1.88 5.9 6.0 5.9 6.8 0.39", "46 (4 O) 1.86 1.91 21.1 21.3 21.7 23.1 0.31", "47 (4 O) 1.79 1.92 19.4 19.5 20.3 20.7 0.52", "48 (4 O) 1.82 1.94 18.4 18.7 19.0 19.6 0.75", "49 (4 O) 1.81 1.88 14.7 14.9 -15.5 -16.4 1.00", "50 (5 O) 1.80 2.14 16.2 16.6 17.1 17.2 0.46", "51 (5 O) 1.90 1.99 11.4 11.3 11.6 12.0 0.76", "52 (5 O) 1.85 2.02 7.6 7.6 7.8 8.6 0.49", "53 (4 O) 1.82 1.87 -11.7 -11.7 -12.4 -12.8 0.36"], "mean_size_of_C_Q_MHz": {"all": {"r²SCAN": 15.7, "LAK": 15.8, "HSE06": 16.3, "semicore r²SCAN": 17.1}, "the 12 with 4 O": {"r²SCAN": 17.1, "LAK": 17.2, "HSE06": 17.8, "semicore r²SCAN": 18.6}, "the 6 with 5 O": {"r²SCAN": 13.0, "LAK": 13.1, "HSE06": 13.5, "semicore r²SCAN": 14.1}}}, "⁶⁷Zn": {"columns": "the atom (and its neighbours), its shortest and longest bonds in Å, C_Q in MHz in r²SCAN, LAK, HSE06 and semicore r²SCAN, and η in r²SCAN", "rows": ["54 (3 O) 1.87 2.03 47.2 48.2 47.9 49.3 0.47", "55 (5 O) 2.00 2.27 -20.2 -20.7 -21.0 -21.3 0.41", "56 (4 O) 1.89 2.16 31.4 32.1 32.0 32.4 0.26", "57 (4 O) 1.89 2.13 29.3 29.7 29.8 30.0 0.82", "58 (4 O) 1.92 2.06 -15.0 -15.3 -15.7 -14.8 0.77", "59 (4 O) 1.95 2.09 53.1 54.4 53.2 55.6 0.26", "60 (6 O) 1.95 2.44 -27.3 -27.8 -28.2 -27.4 0.84", "61 (4 O) 1.91 2.02 -19.0 -19.2 -19.8 -20.0 0.69", "62 (5 O) 1.95 2.44 26.4 27.0 26.8 27.6 0.91", "63 (4 O) 1.93 2.02 -17.0 -17.3 -17.8 -17.1 0.31", "64 (4 O) 1.90 2.04 18.2 18.5 18.7 19.0 0.88", "65 (6 O) 2.01 2.22 14.8 15.2 14.9 14.8 0.19", "66 (4 O) 1.94 2.01 20.2 20.6 20.4 21.0 0.54", "67 (4 O) 1.89 2.07 -14.7 -14.9 -15.3 -14.9 0.63", "68 (4 O) 1.93 2.09 15.9 16.2 16.2 16.2 0.16", "69 (4 O) 1.92 2.16 -26.2 -26.6 -27.3 -27.5 0.98", "70 (4 O) 1.91 2.03 24.3 24.9 24.7 25.1 0.64", "71 (4 O) 1.90 2.05 15.9 16.1 -16.4 -17.0 0.98"], "mean_size_of_C_Q_MHz": {"all": {"r²SCAN": 24.2, "LAK": 24.7, "HSE06": 24.8, "semicore r²SCAN": 25.1}, "the 13 with 4 O": {"r²SCAN": 23.1, "LAK": 23.5, "HSE06": 23.6, "semicore r²SCAN": 23.9}}}, "¹⁷O": {"columns": "the atom (and its neighbours), its shortest and longest bonds in Å, C_Q in MHz in r²SCAN, LAK, HSE06 and semicore r²SCAN, and η in r²SCAN", "rows": ["72 (In3Zn) 2.10 2.27 -1.82 -1.79 -1.87 -1.81 0.17", "73 (In3) 2.05 2.17 -2.22 -1.99 -2.43 -2.21 0.84", "74 (In2Ga) 1.88 2.20 5.34 4.92 5.62 5.35 0.43", "75 (GaZn2) 1.82 1.89 5.32 4.95 5.47 5.33 0.41", "76 (In3) 2.07 2.17 4.04 3.69 4.35 4.04 0.76", "77 (In2GaZn) 1.89 2.28 -2.00 -1.89 -2.11 -2.02 0.48", "78 (In2GaZn) 1.82 2.44 4.81 4.53 5.02 4.82 0.36", "79 (In2GaZn) 1.93 2.16 -2.35 -2.22 -2.47 -2.35 0.17", "80 (In2Zn) 1.91 2.11 4.39 3.98 4.67 4.39 0.28", "81 (InZn3) 2.04 2.11 3.62 3.38 3.77 3.61 0.55", "82 (In3Ga) 1.92 2.32 -2.33 -2.17 -2.46 -2.33 0.28", "83 (InGa2Zn) 1.84 2.44 -3.43 -3.29 -3.55 -3.44 0.80", "84 (In2Zn2) 2.08 2.22 2.06 1.91 2.21 2.05 0.25", "85 (In2Zn) 2.06 2.18 2.10 2.00 2.26 2.10 0.29", "86 (In3Zn) 2.02 2.52 3.28 3.01 3.44 3.28 0.05", "87 (InGaZn) 1.85 2.11 5.19 4.83 5.41 5.21 0.47", "88 (In2Ga) 1.87 2.20 4.44 4.12 4.65 4.45 0.66", "89 (InGa2) 1.80 2.60 -5.42 -5.04 -5.66 -5.45 0.79", "90 (In3Ga) 1.89 2.61 -2.76 -2.57 -2.95 -2.79 0.95", "91 (In3) 2.05 2.18 3.45 3.11 3.72 3.44 0.55", "92 (In3Ga) 1.96 2.19 2.32 2.26 -2.36 2.31 0.95", "93 (GaZn2) 1.85 2.00 5.74 5.36 5.92 5.75 0.47", "94 (InGaZn) 1.79 2.05 5.42 4.93 5.68 5.42 0.74", "95 (In2Zn2) 1.98 2.15 -1.42 -1.32 -1.55 -1.41 0.14", "96 (In2GaZn) 1.90 2.41 3.08 2.98 3.14 3.07 0.71", "97 (InGaZn2) 1.84 2.33 2.57 2.47 -2.56 2.55 0.94", "98 (In2Zn) 1.90 2.15 2.53 2.29 2.73 2.53 0.76", "99 (In3Ga) 2.10 2.25 1.89 1.74 2.05 1.89 0.76", "100 (In3Zn) 1.92 2.56 3.77 3.46 3.92 3.76 0.20", "101 (InGaZn) 1.83 2.13 4.99 4.72 5.18 4.98 0.17", "102 (In2Zn) 1.90 2.05 4.19 3.86 4.41 4.19 0.49", "103 (InGaZn) 1.87 2.10 4.68 4.41 4.86 4.67 0.68", "104 (In3Zn) 2.04 2.16 -3.37 -3.15 -3.56 -3.34 0.84", "105 (InGaZn) 1.85 2.16 4.99 4.56 5.23 4.99 0.73", "106 (InGaZn) 1.84 2.10 4.63 4.28 4.85 4.64 0.65", "107 (In3Zn) 1.94 2.19 -1.65 -1.61 -1.73 -1.64 0.32", "108 (In2GaZn) 1.84 2.25 -3.00 -2.86 -3.10 -3.01 0.91", "109 (In3Zn) 1.97 2.26 -1.32 -1.38 -1.31 -1.31 0.10", "110 (In2GaZn) 1.85 2.33 -2.62 -2.41 -2.76 -2.63 0.69", "111 (In2Zn) 1.96 2.10 2.86 2.71 2.98 2.85 0.35", "112 (InGaZn2) 1.86 2.24 -1.99 -1.86 -2.09 -2.01 0.27", "113 (In3Ga) 1.91 2.51 -2.65 -2.55 -2.71 -2.64 0.89", "114 (In3Ga) 1.97 2.34 -3.71 -3.56 -3.89 -3.70 0.51", "115 (In2GaZn) 1.96 2.19 -2.01 -1.93 -2.08 -2.01 0.31", "116 (InGaZn) 1.82 2.08 4.64 4.31 4.84 4.64 0.18", "117 (InGaZn) 1.83 2.12 4.95 4.52 5.19 4.96 0.59", "118 (In3Ga) 2.02 2.27 -3.68 -3.53 -3.75 -3.67 0.47", "119 (In4) 2.07 2.39 -4.31 -4.05 -4.48 -4.28 0.65", "120 (Ga2Zn2) 1.91 2.13 -2.50 -2.42 -2.59 -2.51 0.93", "121 (In3Ga) 1.85 2.61 4.49 4.30 4.65 4.50 0.70", "122 (InGaZn) 1.86 2.14 4.12 3.91 4.25 4.12 0.77", "123 (In2Zn) 1.96 2.07 5.14 4.81 5.36 5.14 0.59", "124 (In2Zn) 1.98 2.09 3.82 3.56 3.99 3.81 0.79", "125 (In3Ga) 1.92 2.28 -1.65 -1.57 -1.72 -1.66 0.52", "126 (In2GaZn) 1.96 2.16 -2.44 -2.36 -2.50 -2.43 0.88", "127 (Ga3) 1.86 1.97 4.89 4.62 5.09 4.91 0.78", "128 (In3Ga) 1.87 2.53 2.51 2.35 2.64 2.51 0.84", "129 (In2Zn2) 1.98 2.23 -1.86 -1.78 -1.99 -1.85 0.84", "130 (In2Zn2) 1.94 2.25 -1.04 -0.99 -1.04 -1.04 0.57", "131 (In2GaZn) 1.90 2.32 -2.06 -1.92 -2.21 -2.07 0.72", "132 (In2Ga2) 1.92 2.19 -2.52 -2.47 -2.54 -2.52 0.58", "133 (In3Zn) 2.05 2.24 -2.50 -2.39 -2.62 -2.47 0.56", "134 (In3Zn) 1.96 2.26 2.23 2.13 2.32 2.22 0.61", "135 (InGa2) 1.86 2.12 5.70 5.32 5.95 5.72 0.22", "136 (InGaZn) 1.88 2.06 3.66 3.44 3.75 3.66 0.43", "137 (In3Ga) 1.94 2.33 -1.39 -1.27 -1.46 -1.39 0.80", "138 (InGa2Zn) 1.85 2.24 2.77 2.61 2.89 2.77 0.66", "139 (InGa2Zn) 1.91 2.28 -1.54 1.51 -1.59 -1.55 0.93", "140 (InGaZn) 1.81 2.09 5.86 5.43 6.10 5.87 0.49", "141 (In3Zn) 1.93 2.34 -2.06 -1.83 -2.16 -2.04 0.58", "142 (In3Zn) 2.00 2.31 -1.74 -1.63 -1.86 -1.73 0.46", "143 (In2GaZn) 1.89 2.43 -1.94 -1.85 -2.10 -1.95 0.56", "144 (In2Zn) 1.92 2.13 6.21 5.91 6.44 6.20 0.50", "145 (InGa2) 1.87 2.12 5.09 4.81 5.27 5.10 0.27", "146 (In2Ga2) 1.99 2.17 1.95 1.88 2.03 1.94 0.69", "147 (In2Ga) 1.85 2.13 3.57 3.36 3.74 3.57 0.57", "148 (In2GaZn) 1.88 2.29 2.86 2.72 3.00 2.86 0.57", "149 (InGa2) 1.85 2.24 4.56 4.18 4.82 4.58 0.63", "150 (In3Zn) 1.93 2.49 1.77 1.70 1.83 1.74 0.50", "151 (In3Zn) 2.03 2.29 2.07 1.85 2.16 2.04 0.85", "152 (InGa2) 1.83 2.12 3.87 3.62 4.01 3.88 0.64", "153 (In2Zn2) 2.06 2.16 -2.29 -2.08 -2.52 -2.29 0.74", "154 (In4) 2.11 2.27 -2.46 -2.30 -2.59 -2.44 0.12", "155 (In2GaZn) 1.91 2.17 -3.15 -3.01 -3.27 -3.16 0.40", "156 (In2GaZn) 1.93 2.16 -0.89 0.92 -0.96 -0.91 0.99", "157 (InGaZn) 1.81 2.06 4.06 3.73 4.28 4.05 0.54", "158 (In3Zn) 2.01 2.13 -1.50 -1.36 -1.63 -1.48 0.82", "159 (In2Ga) 1.84 2.16 5.12 4.81 5.37 5.13 0.79", "160 (InGaZn) 1.82 2.08 -5.11 -4.79 -5.37 -5.12 0.97", "161 (In3) 2.02 2.14 5.41 4.95 5.69 5.42 0.94", "162 (In2Ga) 1.87 2.19 5.43 5.01 5.73 5.43 0.46", "163 (InGa2) 1.81 2.16 -4.93 -4.72 -5.07 -4.94 0.87", "164 (InZn2) 1.92 2.08 2.63 2.43 2.80 2.63 0.32", "165 (In3Ga) 1.92 2.42 1.36 1.25 1.47 1.36 0.85", "166 (In2Ga) 1.80 2.20 4.74 4.34 5.00 4.75 0.60", "167 (In2GaZn) 1.99 2.29 2.58 2.30 2.83 2.58 0.37", "168 (In2Ga) 1.80 2.14 4.74 4.38 5.00 4.74 0.87", "169 (In3Zn) 2.03 2.38 1.96 1.92 2.06 1.93 0.16", "170 (In3Ga) 1.97 2.17 2.74 2.54 2.95 2.74 0.87"], "mean_size_of_C_Q_MHz": {"all": {"r²SCAN": 3.32, "LAK": 3.11, "HSE06": 3.48, "semicore r²SCAN": 3.32}, "the 42 with 3 metals": {"r²SCAN": 4.53, "LAK": 4.21, "HSE06": 4.74, "semicore r²SCAN": 4.53}, "the 57 with 4 metals": {"r²SCAN": 2.43, "LAK": 2.3, "HSE06": 2.54, "semicore r²SCAN": 2.43}}}, "run_times": ["r²SCAN ground state, with core levels and field gradients, in VASP (171 atoms): 487 s on 16 vCPUs (AMD EPYC).", "LAK ground state, with core levels and field gradients, in VASP (171 atoms): 765 s on 16 vCPUs (AMD EPYC).", "HSE06 ground state, with core levels and field gradients, in VASP (171 atoms): 2,689 s on 16 vCPUs (Intel Xeon).", "semicore r²SCAN ground state, with core levels and field gradients, in VASP (171 atoms): 2,925 s on 16 vCPUs (Intel Xeon)."]}